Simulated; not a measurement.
{"formula": "MgIn4Sn5", "space_group": "P4/mmm", "property": "orbital make-up of the electronic states", "method": {"name": "r²SCAN, with Löwdin's projections of the states", "program": "our DFT code", "known_error": "In our tests on 61 crystals, our DFT code and VASP agreed within 0.05 eV on a centre and 1 point on a share nine times in ten, but another choice of orbitals often changes a share by 10 to 60% of itself, and typically moves a centre by 0.1 eV, or by 0.3 for an early metal's d and 0.7 for a metal's p."}, "notes": ["Our DFT code projects the states on free atoms' orbitals, made orthogonal by Löwdin's method, and our own script averages over energy, so counts and shares are approximate.", "A shell's centre is the mean energy of the middle 80% of its filled states, over all its element's atoms, and its marks are the means around their 10% and 90% points. Its count includes its share of the bonds, so a formally empty shell has one too.", "Energies are from the Fermi level, and states are counted down to −17 eV. A shell may have gaps between its marks, so its centre is a mean and needn't be a level. Weight in a distant band can pull a mark far out, and the centre too.", "Densities of states are of both spins, and are converged to about 5%, except beside narrow peaks and in dips. Those at the Fermi level are averaged over about 0.1 eV, so beside a steep edge they take in its tail.", "The rest of the states lies in shells that aren't named, such as most elements' outer s, or in no orbital, as between the atoms. Most metals' empty p shells aren't projected on, so their neighbours' counts and shares take in part of that weight.", "These states are calculated without spin–orbit coupling, which would split In 5p and Sn 5p.", "The remaining notes are on the crystal's structure and ground state.", "r²SCAN puts grey tin, the reference for Sn, about 0.1 eV per atom too far below white tin, the metal (against the real difference in Mehl et al., arXiv:2010.07168). So a metal's formation energy can be about 0.1 eV too high for each Sn atom, as our fit to measured intermetallics also finds, with a wide scatter. That changes its energy above the hull only where elemental Sn is a competing phase."], "structure": {"cell": {"a": 4.048, "c": 16.014}, "sites": [["Mg", "1a", 0, 0, 0], ["In", "2g", 0, 0, 0.1949], ["In", "2g", 0, 0, 0.3974], ["Sn", "1d", 0.5, 0.5, 0.5], ["Sn", "2h", 0.5, 0.5, 0.0956], ["Sn", "2h", 0.5, 0.5, 0.2952]], "relaxed_in": "r²SCAN", "starting_structure": "a calculated one from the Alexandria database"}, "values": {"filled_shells": {"In 5s": {"electrons_per_atom": 1.4, "centre_eV": -4.53, "lower_mark_eV": -8.6, "upper_mark_eV": -1.0}, "In 5p": {"electrons_per_atom": 1.7, "centre_eV": -4.0, "lower_mark_eV": -9.0, "upper_mark_eV": -0.6}, "Sn 5s": {"electrons_per_atom": 1.6, "centre_eV": -6.62, "lower_mark_eV": -9.6, "upper_mark_eV": -2.0}, "Sn 5p": {"electrons_per_atom": 2.5, "centre_eV": -3.01, "lower_mark_eV": -7.4, "upper_mark_eV": -0.5}}, "states_at_the_fermi_level_per_eV_per_atom": 0.48, "mean_states_per_eV_per_atom_in_ranges_from_the_fermi_level": {"−1.5 to 0 eV": 0.48, "−0.3 to 0 eV": 0.47, "0 to 0.3 eV": 0.49, "0 to 1.5 eV": 0.48}, "shares_at_the_fermi_level_percent": {"Sn 5p": 52, "In 5p": 23, "In 5s": 12, "Sn 5s": 7, "the rest": 6}, "states_at_the_fermi_level_per_eV_per_atom_of_its_element": {"In 5s": 0.14, "In 5p": 0.27, "Sn 5s": 0.071, "Sn 5p": 0.5}}, "ground_state": {"method": "r²SCAN", "program": "our DFT code", "energy_above_hull_meV_per_atom": 135, "magnetic_order": "none"}, "notes_on_the_results": {"notes": ["Within 1.5 eV of the Fermi level the density of states, per eV and atom and averaged over about 0.1 eV, is highest (0.52) at −0.60 eV. Within 1.5 eV of the Fermi level it is lowest (0.44) at the lower end of that range."]}, "run_times": {"this_property": ["Our DFT code, r²SCAN single point with density of states (10 atoms, 243 k-points, 1,024-point k-mesh for the density of states): 19 s on 16 vCPUs (AMD EPYC)."]}}